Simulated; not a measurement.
{"formula": "CaAg2InF8", "space_group": "P2/m", "property": "orbital make-up of the electronic states", "method": {"name": "r²SCAN, with Löwdin's projections of the states", "program": "our DFT code", "known_error": "In our tests on 61 crystals, our DFT code and VASP agreed within 0.05 eV on a centre and 1 point on a share nine times in ten, but another choice of orbitals often changes a share by 10 to 60% of itself, and typically moves a centre by 0.1 eV, or by 0.3 for an early metal's d and 0.7 for a metal's p."}, "notes": ["Our DFT code projects the states on free atoms' orbitals, made orthogonal by Löwdin's method, and our own script averages over energy, so counts and shares are approximate.", "A shell's centre is the mean energy of the middle 80% of its filled states, over all its element's atoms, and its marks are the means around their 10% and 90% points. Its count includes its share of the bonds, so a formally empty shell has one too.", "What a shell has below the lowest energy that is counted, as in the 2s bands of N, O and F, is left out, so its count can be short.", "Energies are from the Fermi level, and states are counted down to −12 eV, or −17 for In 5s. A shell may have gaps between its marks, so its centre is a mean and needn't be a level. Weight in a distant band can pull a mark far out, and the centre too.", "Densities of states are of both spins, and are converged to about 5%, except beside narrow peaks and in dips. Those at the Fermi level are averaged over about 0.1 eV, so beside a steep edge they take in its tail.", "The rest of the states lies in shells that aren't named, such as most elements' outer s, or in no orbital, as between the atoms. Most metals' empty p shells aren't projected on, so their neighbours' counts and shares take in part of that weight.", "The empty d shell of Ca is projected on for the shares, and not for the counts.", "The d shell of Ca is wide enough to take in part of the neighbours' states, so its weight at the Fermi level can be too high.", "These states are calculated without spin–orbit coupling, which would split In 5p.", "The remaining notes are on the crystal's structure and ground state.", "Without a U, r²SCAN can turn an insulating oxide or halide with moments into a metal.", "r²SCAN can give a metal moments that are too large, or that the real one lacks, and can choose the wrong order."], "caution": "The crystal's structure or ground state is in some doubt; see the notes after the results.", "structure": {"cell": {"a": 5.508, "b": 3.916, "c": 7.415, "beta": 92.96}, "sites": [["Ag", "2m", 0.4986, 0, 0.7496], ["Ca", "1b", 0, 0.5, 0], ["In", "1f", 0, 0.5, 0.5], ["F", "2m", 0.2227, 0, 0.5126], ["F", "2m", 0.2465, 0, 0.0111], ["F", "2n", 0.2255, 0.5, 0.7415], ["F", "2n", 0.2329, 0.5, 0.28]], "relaxed_in": "r²SCAN", "starting_structure": "a calculated one from the Alexandria database"}, "values": {"filled_shells": {"Ag 4d": {"electrons_per_atom": 9.6, "centre_eV": -1.66, "lower_mark_eV": -4.2, "upper_mark_eV": -0.7}, "In 5s": {"electrons_per_atom": 0.5, "centre_eV": -6.43, "lower_mark_eV": -6.7, "upper_mark_eV": -5.2}, "In 5p": {"electrons_per_atom": 0.5, "centre_eV": -4.91, "lower_mark_eV": -5.5, "upper_mark_eV": -2.9}, "F 2p": {"electrons_per_atom": 5.7, "centre_eV": -3.8, "lower_mark_eV": -5.3, "upper_mark_eV": -2.1}}, "states_at_the_fermi_level_per_eV_per_atom": 0.25, "mean_states_per_eV_per_atom_in_ranges_from_the_fermi_level": {"−1.5 to 0 eV": 0.66, "−0.3 to 0 eV": 0.28, "0 to 0.3 eV": 0.28, "0 to 1.5 eV": 0.055}, "shares_at_the_fermi_level_percent": {"Ag 4d": 69, "F 2p": 28, "the rest": 2}, "states_at_the_fermi_level_per_eV_per_atom_of_its_element": {"Ag 4d": 1.04, "Ca 3d": 0.008, "In 5s": 0.002, "In 5p": 0.006, "F 2p": 0.1}}, "ground_state": {"method": "r²SCAN", "program": "our DFT code", "energy_above_hull_meV_per_atom": 42, "magnetic_order": "ferromagnetic", "kind_of_order_is_decided_in_this_method": false}, "notes_on_the_results": {"notes": ["Within 1.5 eV of the Fermi level the density of states, per eV and atom and averaged over about 0.1 eV, is highest (1.63) at −0.85 eV. It stays above half of that from −1.08 to −0.63 eV. Within 1.5 eV of the Fermi level it is lowest (0.000) at +1.40 eV.", "The remaining notes are on the crystal's structure and ground state.", "The crystal's relaxation began in space group P-1 with 12 atoms in the primitive cell, and ended within 0.03 Å of the higher symmetry of space group P2/m.", "The magnetic order is undecided, since the lowest states are too close to rank with confidence.", "The ground state's Fermi level lies about 0.2 eV below a gap of about 2.3 eV, with 1 hole between them for every 12 atoms."]}, "run_times": {"this_property": ["Our DFT code, r²SCAN single point with density of states, 2 runs (12 atoms, 315 k-points, 1,836-point k-mesh for the density of states, spin-polarised): 2.1 to 3.7 min each on 16 vCPUs (AMD EPYC).", "Of these, the runs added for the analysis of the shells (methods run: r²SCAN) used 59 vCPU-minutes.", "Of these, the runs added for the analysis of the Fermi level (methods run: r²SCAN) used 33 vCPU-minutes.", "A calculation may also rest on runs that weren't added for it."]}}